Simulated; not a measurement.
{"formula": "BaYAlTe4", "space_group": "P2_1/m", "property": "band gap under pressure", "method": {"name": "r²SCAN+rVV10, from cells of slightly less and more volume with the shape and atoms relaxed, at 0 K", "program": "dft", "known_error": "In our tests of r²SCAN on nine mostly stiff crystals without moments, the gap's dE/d ln V was on average 1.0 eV from the measured one and its dE/dP 7 meV per GPa, though a soft crystal's error per GPa can be many times that."}, "notes": ["The slopes leave out spin–orbit coupling, which can change them.", "The remaining notes are on the crystal's structure and ground state.", "Without spin–orbit coupling, a narrow gap in r²SCAN+rVV10 of a compound of Sb, Te, Hg or Tl can be too wide as well as too narrow.", "With spin–orbit coupling a gap in r²SCAN+rVV10 is usually too narrow, so it needn't be nearer the real one than the gap without."], "caution": "Some of these results are doubtful; see the notes after them.", "values": {"gap_slope_with_pressure_meV_per_GPa": -84.3, "gap_slope_with_log_volume_eV": 2.59, "least_direct_gap_slope_with_log_volume_eV": 0.7, "hydrostatic_bulk_modulus_GPa": 30.7}, "structure": {"cell": {"a": 7.229, "b": 7.581, "c": 9.169, "beta": 107.55}, "sites": [["Ba", "2e", 0.2245, 0.25, 0.0531], ["Y", "2e", 0.2327, 0.25, 0.5579], ["Al", "2e", 0.769, 0.25, 0.6752], ["Te", "2e", 0.5482, 0.25, 0.3995], ["Te", "2e", 0.5771, 0.25, 0.8703], ["Te", "4f", 0.0157, 0.5101, 0.7204]], "relaxed_in": "r²SCAN+rVV10", "starting_structure": "a calculated one from the Alexandria database"}, "ground_state": {"method": "r²SCAN+rVV10", "program": "dft", "energy_above_hull_meV_per_atom": 90, "band_gap_eV": 1.09, "band_gap_with_spin_orbit_eV": 0.97, "magnetic_order": "none"}, "notes_on_the_results": {"notes": ["With 2% less and more volume (steps of 0.02 in ln V), and the shape and atoms relaxed, the pressure changes by +0.65 and −0.58 GPa, which is a bulk modulus of 30.7 GPa. Each 1% of volume changes a by 0.32%, b by 0.42% and c by 0.22%, and the angles too.", "The r²SCAN+rVV10 gap changes by −54 meV when squeezed and by +50 meV when stretched, so dE/d ln V is 2.59 eV and dE/dP is −84.3 meV per GPa.", "The least direct gap changes by −16 meV when squeezed and by +12 meV when stretched, so its dE/d ln V is 0.70 eV and its dE/dP is −22.9 meV per GPa.", "Its elastic constants didn't settle whether the structure is mechanically stable, and these results are for it with its symmetry kept.", "A slope of under 1 eV in the volume is within the method's error, so even its sign is unsure."]}, "run_times": {"this_property": ["r²SCAN+rVV10 relaxation in a fixed cell, 7 runs (14 atoms, 80 k-points): from 13 s to 38 s (both of those: 3 steps) on 16 vCPUs, summing to 2.6 min.", "r²SCAN+rVV10 single point with band energies, 3 runs (14 atoms, 24 k-points, bands at 33 k-points): 8 to 14 s each on 16 vCPUs, summing to 36 s.", "Together these used 51 vCPU-minutes."]}}